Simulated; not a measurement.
{"formula": "MnFe(BO3)2", "space_group": "P-1", "property": "band gap", "method": {"name": "HSE06, without phonons or spin–orbit coupling", "program": "dft", "known_error": "In our tests on 44 magnetic insulators of 3d metals, HSE06 missed the measured gap, mostly an edge of absorption, by 0.7 eV on average, and was usually too wide."}, "notes": ["The least direct gap is taken within one spin.", "Coordinates of k are in the reciprocal axes of the conventional cell.", "The remaining notes are on the crystal's structure and ground state.", "r²SCAN+U can choose the wrong magnetic order, or give one to a crystal that really has none.", "With a U, an order of the d orbitals can distort a crystal far more than it really does."], "structure": {"cell": {"a": 4.577, "b": 4.613, "c": 5.45, "alpha": 89.64, "beta": 66.17, "gamma": 61.84}, "sites": [["Mn", "1a", 0, 0, 0], ["Fe", "1g", 0, 0.5, 0.5], ["B", "2i", 0.488, 0.7596, 0.2478], ["O", "2i", 0.1981, 0.0521, 0.2423], ["O", "2i", 0.2102, 0.236, 0.7552], ["O", "2i", 0.4762, 0.471, 0.2603]], "relaxed_in": "r²SCAN+U (U = 1.7 eV on Mn and 2.5 eV on Fe)", "starting_structure": "a calculated one from the Open Quantum Materials Database"}, "values": {"band_gap_eV": 2.02, "gap_type": "indirect", "valence_top_at": "zone-boundary point k = (0, 0.5, 0)", "conduction_bottom_at": "zone-boundary point k = (0.5, 0, 0)", "least_direct_gap_eV": 2.33, "least_direct_gap_at": "zone-boundary point k = (0.5, 0, 0)", "sizes_of_the_largest_moments_within_atomic_spheres_μB": {"Fe": 4.06, "Mn": 3.37}}, "ground_state": {"method": "r²SCAN+U", "program": "dft", "energy_above_hull_meV_per_atom": 10, "band_gap_eV": 0.72, "magnetic_order": "ferrimagnetic"}, "notes_on_the_results": {"notes": ["Both edges belong to the minority spin.", "The remaining notes are on the crystal's structure and ground state.", "The crystal's relaxation began in space group R-3 with 10 atoms in the primitive cell, and didn't keep that symmetry."]}, "run_times": {"this_property": ["HSE06 single point with band energies (10 atoms, 100 k-points, bands at 6 k-points, spin-polarised): 48 s on 16 vCPUs (AMD EPYC)."]}}